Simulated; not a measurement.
{"formula": "Zr6MoSb2", "space_group": "P-62m", "property": "plasma frequency and Fermi velocity", "method": {"name": "r²SCAN", "program": "The DFT code and BoltzTraP2 26.3.1", "known_error": "In our tests on 28 metals, its plasma frequencies missed the measured ones by 13% in the median and were mostly too high, most of all in the magnets Fe and FeSn, at 1.7 and 2.6 times the measured."}, "notes": ["BoltzTraP2 interpolated the bands from 247 irreducible k-points. The sums over the Fermi surface are at 300 K, without spin–orbit coupling. The plasma frequency is Drude's, unscreened. All electrons are taken to have one mean free path λ, which isn't calculated. Correlations that make electrons heavier are left out."], "values": {"plasma_frequency_eV": 2.39, "rms_fermi_velocity_1e5_m_per_s": 2.78, "resistivity_times_mean_free_path_1e-16_ohm_m2": 24.9, "lowest_plasma_frequency_eV": 1.81, "highest_plasma_frequency_eV": 3.25, "resistivity_times_mean_free_path_along_best_axis_1e-16_ohm_m2": 13.5, "resistivity_times_mean_free_path_along_worst_axis_1e-16_ohm_m2": 43.1}, "structure": {"cell": {"a": 7.855, "c": 3.71}, "sites": [["Zr", "3f", 0.4054, 0, 0], ["Zr", "3g", 0.7527, 0, 0.5], ["Mo", "1a", 0, 0, 0], ["Sb", "2d", "1/3", "2/3", 0.5]], "relaxed_in": "r²SCAN", "starting_structure": "a calculated one from the Open Quantum Materials Database"}, "ground_state": {"method": "r²SCAN", "program": "dft", "energy_above_hull_meV_per_atom": 34, "magnetic_order": "none"}, "notes_on_the_results": {"notes": ["The plasma frequency is 1.81 eV in the ab plane and 3.25 along c, with a root mean square of 2.39. On their own k-mesh, these sums have 0.62 states per eV and atom at the Fermi level.", "The resistivity times λ is 43.1 × 10⁻¹⁶ Ω m² in the ab plane and 13.5 along c, with a harmonic mean of 24.9."]}, "run_times": {"this_property": ["r²SCAN single point with band energies (9 atoms, 275 k-points, bands at 49 k-points): 21 s on 4 vCPUs (AMD EPYC).", "r²SCAN single point with band energies, 4 runs (9 atoms, 275 k-points): from 11 s (bands at 120 k-points) to 20 s (bands at 320 k-points) on 16 vCPUs (AMD EPYC), summing to 65 s.", "BoltzTraP2, band interpolation and Boltzmann transport, 3 runs (9 atoms): from 2 s (6 bands, 49 irreducible k-points) to 3 s (7 bands, 247 irreducible k-points) on 4 vCPUs (AMD EPYC), summing to 8 s.", "Together these used 19 vCPU-minutes."]}}